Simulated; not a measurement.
{"formula": "Ca3Mn4Si4", "space_group": "I-43m", "property": "relaxed structure and formation energy", "method": {"name": "r²SCAN", "program": "dft", "known_error": "On alloys and other crystals with few anions or none in our tests, it missed measured formation enthalpies by 0.05 eV per atom and volumes by 1.5% on average. Its competing phases and elements may have used any of our builds. Put on one zero, their energies agreed within 0.13 meV per atom in nine of ten, but about one magnetic run in fifty ended in another state."}, "notes": ["A learned potential took the relaxation's first steps, and DFT finished it. No distortion of lower symmetry was looked for, except any that an order of spins or orbitals brings, so the crystal may be unstable against one.", "The hull is built from a list of measured and predicted phases of these elements, in the same method. Most of those were relaxed by a learned potential and then loosely by DFT, which in a few left the potential's cell as it was.", "In our tests the cohesive energies of 22 transition metals missed by 0.4 eV per atom on average, and a compound carries its elements' errors in proportion.", "The formation energy is relative to fcc Ca, antiferromagnetic δ-Mn (lower in r²SCAN than its usual form) and diamond Si.", "Our list of phases has no other structure of this formula, so none was compared.", "Its gap is called direct or indirect in the zone of the magnetic cell, which is twice as large as the crystal's primitive cell and folds its bands.", "r²SCAN can choose the wrong magnetic order, or give one to a crystal that really has none."], "caution": "Some of these results are doubtful; see the notes after them.", "values": {"formation_energy_eV_per_atom": -0.386, "energy_above_hull_meV_per_atom": 123, "cohesive_energy_eV_per_atom": 3.83, "band_gap_eV": 0.13, "gap_is_direct": false, "least_direct_gap_eV": 0.35, "density_g_per_cm3": 3.44, "volume_Å3_per_atom": 19.83, "magnetic_order": "antiferromagnetic", "kind_of_order_is_decided_in_this_method": true, "net_moment_μB_per_formula_unit": 0.0, "dimensions_of_bonding": 3, "is_polar": false, "nearest_neighbours_Å": {"Mn–Si": 2.4, "Ca–Si": 3.11}, "neighbours": {"Ca": "8 Si (4 at 3.11 and 4 at 3.64 Å), 4 Mn at 3.14 Å and 4 Ca at 3.79 Å", "Mn": "4 Si (1 at 2.40 and 3 at 2.49 Å), 3 Mn at 2.77 Å and 3 Ca at 3.14 Å", "Si": "4 Mn (1 at 2.40 and 3 at 2.49 Å) and 6 Ca (3 at 3.11 and 3 at 3.64 Å)"}, "lowest_mixture_of_other_formulas": [{"formula": "CaMnSi", "space_group": "P4/nmm", "share_of_atoms": 0.545, "formation_energy_eV_per_atom": -0.525, "structure_is_from": "the Materials Project"}, {"formula": "CaMn2Si2", "space_group": "I4/mmm", "share_of_atoms": 0.455, "formation_energy_eV_per_atom": -0.491, "structure_is_by_analogy": true}], "energy_above_that_mixture_meV_per_atom": 123}, "structure": {"cell": {"a": 7.584}, "sites": [["Ca", "6b", 0, 0.5, 0.5], ["Mn", "8c", 0.129, 0.129, 0.129], ["Si", "8c", 0.3117, 0.3117, 0.3117]], "relaxed_in": "r²SCAN", "before_relaxation": {"source": "a calculated one from the Alexandria database", "space_group": "I-43m", "cell": {"a": 7.383}, "sites": [["Ca", "6b", 0, 0.5, 0.5], ["Mn", "8c", 0.1227, 0.1227, 0.1227], ["Si", "8c", 0.3081, 0.3081, 0.3081]]}}, "notes_on_the_results": {"notes": ["In its magnetic order, a distortion strains the crystal by up to 0.7% and shifts atoms by up to 0.03 Å, which is averaged out in the structure that is given.", "Calculated moments can open a gap as narrow as this crystal's in one that is really a metal, as r²SCAN's do in TaSe₂, though a real gap may also be wider."]}, "run_times": {"relaxation_and_ground_state": ["The learned potential PET-OMat, first guess at the structure, which DFT may not use (11 atoms): 9 s on 4 vCPUs (AMD EPYC).", "r²SCAN single point, 11 runs: from 8 s (11 atoms, 6×6×6 k-mesh, light settings) to 37 s (11 atoms, 8×8×8 k-mesh, spin-polarised) on 4 vCPUs (AMD EPYC), summing to 3.8 min.", "r²SCAN single point, 17 runs (spin-polarised): from 9 s (22 atoms, 108 k-points, light settings) to 40 s (22 atoms, 240 k-points) on 16 vCPUs (AMD EPYC), summing to 4.4 min.", "r²SCAN relaxation, 5 runs (spin-polarised): from 13 s (11 atoms, 6×6×6 k-mesh, 5 steps) to 51 s (22 atoms, 96 k-points, 6 steps) on 16 vCPUs (AMD EPYC), summing to 2.3 min.", "r²SCAN single point with band energies, 3 runs (22 atoms, 5×5×5 k-mesh, spin-polarised): from 24 s (bands at 17 k-points) to 38 s (bands at 54 k-points) on 16 vCPUs (AMD EPYC), summing to 99 s.", "Together these used 2.5 vCPU-hours."]}}